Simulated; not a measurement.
{"formula": "GaCr2Te4", "space_group": "Fd-3m", "property": "magnetic moments under pressure", "method": {"name": "r²SCAN+rVV10, from cells of slightly less and more volume with the shape and atoms relaxed, at 0 K", "program": "dft", "known_error": "In our tests of r²SCAN on three strongly magnetic metals, the net moment's fall with pressure was within 12% of the measured one in two of them, but three times too small in YFe₂, and in 29 crystals whose d ln m/d ln V was 1 or more, another meta-GGA found no magnetic order in half, and typically differed by a factor of two in the rest."}, "notes": ["The values leave out spin–orbit coupling.", "The remaining notes are on the crystal's structure and ground state.", "r²SCAN+rVV10 can give a metal moments that are too large, or that the real one lacks, and can choose the wrong order."], "structure": {"origin_choice": 2, "cell": {"a": 11.475}, "sites": [["Ga", "8a", 0.125, 0.125, 0.125], ["Cr", "16d", 0.5, 0.5, 0.5], ["Te", "32e", 0.2599, 0.2599, 0.2599]], "relaxed_in": "r²SCAN+rVV10", "starting_structure": "a calculated one from the Alexandria database"}, "values": {"log_moment_slope_with_log_volume": 0.4, "hydrostatic_bulk_modulus_GPa": 54.1}, "ground_state": {"method": "r²SCAN+rVV10", "program": "dft", "energy_above_hull_meV_per_atom": 31, "magnetic_order": "ferromagnetic"}, "notes_on_the_results": {"notes": ["With 2% less and more volume (steps of 0.02 in ln V), and the shape and atoms relaxed, in the same magnetic order, the pressure changes by +1.13 and −1.03 GPa, which is a bulk modulus of 54.1 GPa.", "The integral of the spin density's size, which is 1.18 μB per atom, changes by −0.79% when squeezed and by +0.81% when stretched, so d ln m/d ln V is 0.40. The net moment changes by +0.022 and −0.015 μB per formula unit."]}, "run_times": {"this_property": ["r²SCAN+rVV10 relaxation in a fixed cell, 3 runs (14 atoms, 6×6×6 k-mesh, spin-polarised): from 20 s (2 steps) to 28 s (1 step) on 16 vCPUs (Intel Xeon), summing to 73 s."]}}